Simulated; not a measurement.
{"formula": "Ag2HgGeTe4", "space_group": "I-4", "property": "lattice thermal conductivity", "of": {"temperature_K": 600}, "method": {"name": "the phonons' Boltzmann equation with three-phonon, four-phonon and isotope scattering, and wave-like tunnelling between branches, on forces from r²SCAN+rVV10", "program": "The DFT code, phono3py 4.13 and FourPhonon 1.3, with our own scripts for the force constants", "known_error": "In our tests near 300 K, some in PBEsol, crystals that were too anharmonic for this method or had imaginary modes came out at 0.3 to 4 times the measured value."}, "notes": ["The crystal is taken as perfectly ordered, and any mixing of its elements on one kind of site, as in a solid solution, would usually lower the conductivity, and greatly if their masses differ widely.", "An element's sites are numbered in the order in which the structure lists them.", "Wavevectors q are in the reciprocal axes of the conventional cell.", "The values leave out spin–orbit coupling.", "The remaining notes are on the crystal's structure and ground state.", "r²SCAN+rVV10 puts Cu's and Ag's filled d levels too high, so such a compound's gap is typically 0.6 to 1.1 eV too narrow, and can close.", "With spin–orbit coupling a gap in r²SCAN+rVV10 is usually too narrow, so it needn't be nearer the real one than the gap without."], "caution": "Some of these results are doubtful; see the notes after them.", "values": {"conductivity_W_per_m_K": null}, "structure": {"cell": {"a": 6.38, "c": 12.457}, "sites": [["Ag", "2a", 0, 0, 0], ["Ag", "2c", 0, 0.5, 0.25], ["Hg", "2b", 0, 0, 0.5], ["Ge", "2d", 0, 0.5, 0.75], ["Te", "8g", 0.2333, 0.2568, 0.8696]], "relaxed_in": "r²SCAN+rVV10", "starting_structure": "a calculated one, made by putting other elements into a structure from the Materials Project or the Crystallography Open Database and relaxing it with the learned potential PET-OMat"}, "ground_state": {"method": "r²SCAN+rVV10", "program": "dft", "energy_above_hull_meV_per_atom": 7, "magnetic_order": "none"}, "notes_on_the_results": {"notes": ["The conductivity isn't settled, since in displacements as large as thermal motion's at 600 K the cubic forces are 34.9% of the harmonic ones, and we trust force constants of the lattice at rest only up to 30%. The fitted force constants give no imaginary phonon.", "Its phonons' widths are on average 18.9% of their frequencies, counting none as over 100%, where we trust this perturbation theory only up to 8%. Without four-phonon scattering, whose calculated rates are unsure once they are so high, the mean width would be 10.1%. The solution itself came to 0.26 W/(m K), as a mean over directions. That and the figures below may be far off, and count as no values. In our tests, crystals that were too anharmonic mostly came out at 0.4 to 0.9 times their measured conductivities, but CuI at 4 times. The force constants were fitted to the forces in 178 randomly displaced supercells, without the long-range forces of Born charges, for which the crystal's gap in r²SCAN+rVV10 is too narrow.", "By direction, the solution came to 0.28 W/(m K) in the plane of a and b, and 0.22 along c.", "The heat capacity is 1.30 MJ/(m³ K). In displacements as large as classical thermal motion's, the cubic forces are 35% of the harmonic ones. The strongest bonds set that figure, which says little of a loosely held atom. Over all the modes, most of which carry little heat, the phonons' widths are on average 18.9% of their frequencies, and would be 10.1% without four-phonon scattering. Four-phonon collisions make 44% of the scattering of those that carry the heat.", "Half of the heat is carried by phonons below 27 cm⁻¹, and nine tenths below 80, in a spectrum that reaches 219 and whose widest gap runs from 155 to 207. Half is carried by free paths of over 2.2 nm, in modes that hold 1.4% of the heat capacity. Half is carried by phonons that are faster than 1.3 km/s, and half by those that live longer than 1.3 ps. These medians follow whichever modes still carry the heat, so more scattering can raise them.", "By frequency, in steps of 10 cm⁻¹ from zero, the shares of the heat are 16, 23, 13, 6, 5, 5, 13, 8 and 5%, with 5% above 90. By branch, counted from the lowest at each wavevector, the first 6 carry 21, 19, 4, 3, 7 and 6%, and the other 18 together 41%.", "These are the 8 modes with the largest shares of the heat on this mesh of 1,210 wavevectors, each with its number of equivalent wavevectors, its frequency, speed and lifetime, and their joint share: branch 2 at q = (1/11, 0, 0), ×4, 8 cm⁻¹, 1.6 km/s, 24 ps, 5.0%; branch 1 at q = (1/11, 0, 0), ×4, 7 cm⁻¹, 1.5 km/s, 22 ps, 4.0%; branch 1 at q = (1/11, 0, 1/5), ×8, 7 cm⁻¹, 1.0 km/s, 19 ps, 3.0%; branch 5 at q = (1/11, 0, 1/5), ×8, 22 cm⁻¹, 2.8 km/s, 2.1 ps, 2.5%; branch 1 at q = (2/11, 0, 1/5), ×8, 13 cm⁻¹, 1.3 km/s, 12 ps, 2.4%; branch 2 at q = (1/11, 1/11, 0), ×4, 11 cm⁻¹, 1.5 km/s, 12 ps, 2.0%; branch 2 at q = (1/11, 0, 1/5), ×8, 11 cm⁻¹, 1.4 km/s, 6.2 ps, 1.8%; branch 1 at q = (1/11, 1/11, 1/5), ×8, 10 cm⁻¹, 1.1 km/s, 8.9 ps, 1.5%. The modes nearest Γ also stand for the longer waves that the mesh misses, so their shares, and those of the lowest frequencies, depend on the mesh. The four-phonon rates are sampled at random, so the lifetime and share of a mode that is scattered mostly that way can be far off.", "It would be 60% higher without four-phonon scattering, the same with one isotope of each element, and the same by relaxation times, which treat every collision as resisting the flow. Tunnelling between modes gives 55% of it, or 0.14 W/(m K), which is left out of the shares of the heat above. Our own correction for the longest sound waves, which phono3py's mesh samples poorly, gives 5% of the conductivity. In grains of 100 nm, whose walls scatter every phonon, it is 0.25 W/(m K), or 96% as much. Of the heat in those grains, tunnelling aside, half is carried below 31 cm⁻¹ and nine tenths below 81, and the lowest three branches carry 40%. With the bulk crystal's tunnelling, the conductivity within such a grain is 0.27 W/(m K) along a, 0.27 along b and 0.22 along c. Tunnelling isn't calculated again for the mean values without four-phonon scattering, with one isotope of each element and in grains, but is held at 0.14 W/(m K).", "By the fitted force constants, the lowest optical mode at Γ is 15 cm⁻¹, moving the atoms mostly perpendicular to c, with 39% of its kinetic energy on Ag (28% on Ag2 and 11% on Ag1), 36% on Te and 23% on Hg; and the lowest mode of the waves that double the cell, at the zone-boundary point q = (0, 0, 1), is 16 cm⁻¹, moving the atoms mostly perpendicular to c, with 39% of its kinetic energy on Hg, 34% on Te and 27% on Ag (21% on Ag2). Under 40 cm⁻¹ the fit can be off by tens of cm⁻¹, and can hide a weak instability.", "At 600 K its phonons are strongly damped. Heat then also shifts their frequencies, which is left out, and can change the value by a third or more.", "A separate calculation of its harmonic spectrum, by frozen waves, found no imaginary mode at its own wavevectors."]}, "run_times": {"this_property": ["Drawing of randomly displaced supercells: 1 s on 4 vCPUs (AMD EPYC).", "r²SCAN+rVV10 single point, 182 runs: from 12 s (24 atoms, 16 k-points) to 75 s (40 atoms, 32 k-points) on 16 vCPUs (AMD EPYC), summing to 87 min.", "phono3py and FourPhonon, phonon Boltzmann transport with three-phonon scattering and randomly sampled four-phonon processes, after a fit of force constants to given forces (8 atoms, 1,210 three-phonon q-points): 2.6 min on 16 vCPUs (AMD EPYC).", "Together these used 24 vCPU-hours."]}}